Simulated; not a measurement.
{"formula": "Nb2NiRh3", "space_group": "Cmmm", "property": "optical response and colour of a metal", "method": {"name": "r²SCAN", "program": "dft", "known_error": "In our tests on 21 metals, its reflectance near 633 nm missed the measured one by 4 percentage points in the median, but by 19 to 28 in copper, TiN and AuAl₂, and in an earlier test by 38 in VN."}, "notes": ["The spectrum is that of independent particles, without local fields or spin–orbit coupling. The free electrons' damping isn't calculated, but taken as 0.1 eV. The transitions between bands are smeared by 0.1 eV, and their lifetimes, which would smooth peaks and dips, are left out.", "A reflectance is a flat surface's at normal incidence, and the colour is that of its mirror reflection in daylight. They and ε are means over polarisations. The film is free-standing and has that mean ε, and the sunlight is AM1.5G. The sphere is far smaller than the wavelength, and a value for a range is a mean over photon energy.", "The lowest plasmon is taken as the first energy at which ε₁ rises through zero with an ε₂ under 2, or under 5 if that zero is sharp. The strongest peak of energy loss can lie far higher. Over 8 eV ε₁ often grazes zero, so the plasmon can be many eV wide, and another zero could have counted. Its energy hasn't been tested against measurement."], "structure": {"cell": {"a": 3.893, "b": 11.929, "c": 3.732}, "sites": [["Nb", "4i", 0, 0.3456, 0], ["Ni", "2a", 0, 0, 0], ["Rh", "2c", 0.5, 0, 0.5], ["Rh", "4j", 0, 0.1645, 0.5]], "relaxed_in": "r²SCAN", "starting_structure": "a calculated one from the Alexandria database"}, "values": {"unscreened_plasma_energy_of_free_electrons_eV": 3.63, "least_unscreened_plasma_energy_over_polarisations_eV": 3.42, "polarisation_of_plasmon_and_onset": "along a", "lowest_plasmon_eV": 9.82, "interband_onset_eV": null, "reflectance_percent": {"450 nm": 64, "550 nm": 63, "633 nm": 62, "650 nm": 62}, "permittivity_at_633_nm": {"ε1": 6.7, "ε2": 40}, "interband_ε2": {"0.5 eV": 57, "0.75 eV": 47, "1 eV": 43, "1.25 eV": 40, "1.5 eV": 48, "2 eV": 40, "3 eV": 29, "5 eV": 9.8}, "colour_CIELAB": {"L*": 83, "a*": 0, "b*": 0, "C*": 0}, "sunlight_absorbed_by_an_opaque_piece_percent": 37, "daylight_through_a_10_nm_film_percent": 10, "width_of_hyperbolic_range_eV": 0.0, "absorption_of_a_small_sphere_in_water_um2_per_um3": {"400 to 700 nm": 7.3, "700 to 1350 nm": 2.7}, "mean_interband_ε2_from_800_to_2500_nm": 45}, "ground_state": {"method": "r²SCAN", "program": "dft", "energy_above_hull_meV_per_atom": 29, "magnetic_order": "none"}, "notes_on_the_results": {"notes": ["The free electrons' plasma energy is 3.63 eV (3.8 along a, 3.6 along b and 3.4 along c). The plasmon is given for light polarised along a, where the crystal conducts best. That polarisation's ε₁ first rises through zero at 0.64 eV, but with an ε₂ of 53 that is too damped to count as a plasmon. The lowest zero that is sharp, or has little loss, is the plasmon at 9.82 eV.", "Up to 8 eV, the mean ε₂ of the transitions between bands has a local peak of 49 at 1.6 eV. For light polarised along a, the ε₂ of the transitions between bands is already over 1 at 0.3 eV, the lowest energy that is looked at, so no onset is given. A clear window, in which it stays under 1 just above the plasmon, is looked for only where the plasmon lies under 5 eV.", "At 633 nm, by axis, ε is 13 + 38i along a, −1.2 + 45i along b and 8.2 + 38i along c. Depending on the polarisation, it reflects 60% along a, 66% along b and 61% along c, a contrast of 6 points.", "The absorption of a small sphere of it in water has no strong, clear peak between 0.5 and 5 eV, but rises to 44 μm² per μm³ by 5 eV. The sphere's plasmon needs ε₁ near −3.5 and a small ε₂.", "From 1.90 eV to 2.74 eV, ε₁ is negative for one polarisation and positive for another, and that is the widest of several such stretches. But to count as hyperbolic it has to be larger in size than ε₂ in both, and no such range is 0.05 eV wide. Within that stretch it comes nearest at 2.32 eV, where ε is 1.6 + 44i along a, −6.0 + 33i along b and 6.3 + 34i along c."]}, "run_times": {"this_property": ["r²SCAN single point with independent-particle optics (6 atoms, 672 k-points, 336-point k-mesh for the optics, 107 bands, k·p interpolation between the k-points): 82 s on 4 vCPUs (AMD EPYC)."]}}